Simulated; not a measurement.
{"formula": "YMg2", "space_group": "P6_3/mmc", "property": "Bader charges", "method": {"name": "r²SCAN, with Bader's analysis of the density", "program": "our DFT code", "known_error": "In our tests on over 100 crystals, our DFT code's and VASP's mean charges of an element differed by 0.01 e in the median, and by about 0.3 e at most, in perchlorates, where our DFT code's match a calculation with all the electrons."}, "notes": ["A Bader charge is not an oxidation state: in a salt it's usually smaller, and in an alloy it also counts how the atoms share the space.", "Our own script averages the atoms' charges, and gives any maximum of the density on a bond between two like atoms of a non-metal or metalloid to those atoms.", "Electrons between the atoms, as in an electride, count as an atom's unless the density has a maximum there."], "caution": "Some of these results are doubtful; see the notes after them.", "structure": {"cell": {"a": 6.051, "c": 9.866}, "sites": [["Y", "4f", "1/3", "2/3", 0.0652], ["Mg", "2a", 0, 0, 0], ["Mg", "6h", 0.8291, 0.6582, 0.25]], "relaxed_in": "r²SCAN", "starting_structure": "a measured one from the Crystallography Open Database"}, "values": {"mean_charges_e": {"Y": 1.14, "Mg": null}, "mean_basin_volumes_Å3": {"Y": 23.6, "Mg": 25.4}, "electrons_outside_the_atoms_per_formula_unit": null}, "ground_state": {"method": "r²SCAN", "program": "our DFT code", "energy_above_hull_meV_per_atom": 0, "magnetic_order": "none"}, "notes_on_the_results": {"notes": ["The density has maxima away from the nuclei, whose 0.40 electrons per formula unit belong to no atom.", "Some are so faint that a small change of the density could remove them. Mg has −0.37 e with them and about −0.57 without, so its charge is not settled.", "The basins leave out 5% of the cell, where the density is under 0.001 electrons per bohr³ or belongs to no atom."]}, "run_times": {"this_property": ["Our DFT code, r²SCAN single point with Bader charges (12 atoms, 320 k-points): 23 s on 4 vCPUs (AMD EPYC)."]}}